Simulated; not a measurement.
{"material": "amorphous SiO₂/largely crystalline HfO₂ with an oxide layer of 75% Nb and 25% Mo", "family": "dipole layers between amorphous silica and largely crystalline hafnia", "design": {"dopant": "Mo", "codopant": "Nb", "share": 75}, "added_cations_1e14_per_cm2": {"Mo": 1.81, "Nb": 5.44}, "method": "Learned potentials made this structure. NEP89 quenched the two films, and PET-MAD relaxed them, and then, with every mass set to 25 u, melted the middle of the stack at 5000 K, held it at 3200 K for 4.5 ps, cooled it to 1400 K in 9 ps and then to 100 K, and relaxed it. r²SCAN at 500 eV (PAW, Γ point, dipole correction) then relaxed it for up to 12 steps, towards 0.12 eV/Å. Atoms tagged 0 stayed where the potentials put them, and those tagged 2 moved as one body. The undoped stacks' and crystalline oxides' values were calculated beforehand in the DFT code, with the same PAW files. A threshold shift is the vacuum step of a blank, which is the same stack with a layer of HfO₂, less this stack's.", "check_against_measurements": "This method missed its check: for six elements, differences between mean shifts were 0.32 V off, where 0.25 was allowed and predicting no change gives 0.44. That supports a large change's direction, and not its size. The other quantities are unchecked. No measured shift was compared for Mo. No measured shift was compared for Nb.", "limits": "There is no silicon channel, gate metal or fixed charge, and the layer was put at the interface by hand. The potentials have no explicit long-range electrostatics. PET-MAD's energies favour large dipoles more than r²SCAN's do, so it probably exaggerates differences between layers. The slab's free faces can set its gap. The melt's height is fixed by an assumed volume for each oxide, which the added thickness mostly repeats.", "note": "This is one small glass. Its step scatters from glass to glass by 0.6 to 1.2 V, depending on the layer, so only the mean of many is a prediction. A state's shares are as the DFT code divides it among the atoms, and another division would give other shares.", "zero_of_the_shifts": "The blank only adds HfO₂ to HfO₂, which should shift nothing, yet its vacuum step lies 0.26 ± 0.05 V from that of the stack with no layer, for an unknown cause. So the zero of these shifts is unsure by about that much, and those from the blank were mostly more negative than the measured ones. This layer's mean shift is negative from the blank and positive from the stack with no layer, so the calculation doesn't show which way it moves a threshold.", "threshold_shift_of_all_cells_V": {"mean": -0.178, "standard_error": 0.065, "cells": 124, "mean_from_the_stack_with_no_layer": 0.084}, "r2SCAN": {"vacuum_step_hafnia_less_silica_eV": -1.299, "slab_gap_eV": 2.206, "highest_filled_state_shares": {"O": 0.95, "Si": 0.0, "Hf": 0.05, "Nb": 0.0, "Mo": 0.0}, "lowest_empty_state_shares": {"O": 0.36, "Si": 0.0, "Hf": 0.04, "Nb": 0.0, "Mo": 0.6}, "threshold_shift_V": -0.396, "largest_force_left_eV_per_angstrom": 0.054, "dopants": {"Mo": {"effective_coordination_number": 4.81, "oxygen_bond_angstrom": 1.832, "share_of_its_oxygens_on_Si": 0.0, "share_of_its_oxygens_on_Hf": 0.9}, "Nb": {"effective_coordination_number": 4.27, "oxygen_bond_angstrom": 1.897, "share_of_its_oxygens_on_Si": 0.09, "share_of_its_oxygens_on_Hf": 0.45}}, "Si_O_Si_bridges": 47, "oxygens_on_one_Si": 2, "O_O_bonds": 0}, "structure_from_the_learned_potentials": {"cell_angstrom": [10.5, 10.5, 30.0], "elements": "O O O O O Si Si O O O O O O O Si O O Si O O O Si Si Si Si O O Si O O O Si O Si O O O O O O O Si O O O Si O Si O O Si Si O O Si O Si O O Si Si O O O Si O Si O O Si O Si O O O O Hf Hf O Hf Hf O O O O O O O O Hf O O Hf Hf O Hf O Hf Hf O O O Hf O Hf Hf O Hf O Hf O O O O Hf O Hf Hf O Hf O Hf O Hf O O O O O O O O O O O O O O O Hf Hf Hf O O Nb O O O O O O O Nb O Nb O Nb O O Mo O O O Nb Nb O Mo O O O O O O", "tags": "00010000110000011110000101110100111110010010011010111110110100111001111021121221221111122221212221111121122211212212122211121112221211222121211211111111111111111111111111111", "positions_angstrom": [[8.595, 2.858, 5.168], [7.49, 2.323, 7.479], [4.572, 2.184, 7.763], [4.426, 6.354, 12.004], [8.938, 7.068, 8.42], [7.246, 3.088, 6.07], [4.482, 1.883, 6.174], [7.182, 4.684, 6.352], [7.666, 2.94, 11.753], [4.948, 0.086, 9.242], [0.291, 10.341, 7.833], [3.583, 8.041, 5.716], [9.866, 8.601, 6.127], [5.073, 6.066, 6.281], [10.054, 2.414, 5.77], [9.614, 4.382, 12.036], [1.851, 5.536, 11.986], [4.826, 1.692, 9.242], [3.652, 2.162, 10.255], [5.875, 2.416, 5.49], [7.478, 7.368, 6.318], [3.532, 6.531, 6.32], [8.811, 2.454, 8.4], [4.569, 7.946, 11.774], [6.568, 6.095, 6.855], [8.856, 3.674, 9.437], [1.869, 7.739, 10.642], [3.814, 2.269, 11.871], [2.935, 6.519, 7.841], [3.411, 5.004, 9.93], [10.207, 0.818, 5.433], [3.209, 9.513, 6.304], [3.829, 3.834, 12.274], [9.943, 8.697, 11.63], [0.753, 9.4, 12.33], [2.607, 10.109, 10.375], [9.004, 1.141, 9.316], [2.65, 5.409, 5.507], [6.499, 6.269, 8.476], [6.218, 2.224, 9.863], [4.184, 0.282, 5.929], [2.167, 3.931, 6.048], [0.925, 5.644, 9.51], [8.343, 9.506, 7.945], [10.048, 2.59, 7.381], [7.681, 6.776, 9.476], [5.29, 1.701, 12.283], [9.527, 10.202, 8.842], [7.789, 5.616, 10.595], [0.786, 3.398, 5.344], [3.389, 5.191, 11.553], [2.13, 9.082, 11.531], [9.904, 9.358, 10.15], [4.45, 8.255, 10.162], [0.971, 6.418, 10.939], [2.064, 4.099, 7.682], [3.762, 9.508, 9.379], [3.355, 8.744, 12.534], [1.741, 9.798, 5.709], [8.474, 4.185, 10.914], [8.673, 8.107, 7.151], [3.147, 9.31, 7.906], [10.107, 7.073, 11.502], [5.932, 8.562, 12.372], [7.224, 9.106, 11.584], [3.262, 2.797, 5.643], [2.335, 5.307, 8.753], [7.348, 8.17, 10.25], [7.173, 0.211, 11.327], [6.63, 1.726, 11.355], [8.588, 8.937, 12.445], [0.245, 10.005, 6.243], [3.928, 2.759, 24.765], [0.016, 7.67, 19.429], [7.786, 6.293, 20.883], [1.486, 2.758, 24.826], [9.012, 0.976, 20.484], [2.636, 4.508, 24.4], [9.136, 8.007, 22.811], [6.366, 9.827, 19.289], [0.047, 6.257, 23.301], [9.176, 9.762, 24.761], [3.832, 0.938, 15.978], [5.225, 8.074, 19.392], [2.41, 6.278, 21.322], [4.998, 9.781, 21.151], [2.368, 7.656, 19.241], [9.176, 2.762, 24.764], [6.734, 2.76, 24.818], [2.634, 1.007, 24.399], [6.415, 1.01, 23.0], [2.529, 2.882, 17.665], [7.882, 4.509, 24.392], [2.515, 10.008, 16.613], [1.486, 9.756, 24.824], [0.049, 2.759, 23.295], [9.138, 1.016, 22.808], [0.997, 3.025, 19.036], [0.962, 9.685, 19.377], [9.6, 4.479, 15.223], [10.314, 2.944, 21.004], [5.011, 2.695, 21.129], [2.635, 8.006, 24.401], [1.339, 0.186, 15.124], [8.86, 8.139, 20.645], [5.297, 6.26, 23.291], [6.411, 4.51, 23.001], [7.882, 8.008, 24.393], [5.077, 0.927, 19.25], [3.768, 4.373, 20.726], [3.888, 1.01, 22.814], [9.319, 9.675, 18.951], [6.735, 6.26, 24.817], [3.928, 9.762, 24.771], [6.306, 6.278, 19.46], [3.886, 8.014, 22.814], [3.764, 8.098, 20.767], [7.885, 1.01, 24.391], [1.164, 1.008, 23.01], [0.05, 9.757, 23.294], [10.374, 6.156, 21.249], [8.924, 4.489, 20.7], [2.569, 2.649, 20.448], [5.298, 2.759, 23.292], [7.734, 7.794, 18.8], [4.951, 6.271, 21.13], [7.787, 2.786, 20.765], [1.162, 4.51, 23.014], [1.488, 6.257, 24.832], [3.931, 6.26, 24.768], [2.44, 9.728, 20.901], [6.736, 9.76, 24.819], [2.636, 0.062, 18.518], [0.769, 9.114, 17.321], [9.133, 4.515, 22.809], [3.884, 4.513, 22.811], [9.176, 6.259, 24.773], [2.305, 4.893, 19.248], [1.163, 8.004, 23.012], [3.619, 0.898, 20.645], [5.297, 9.76, 23.295], [6.264, 2.648, 19.33], [10.393, 4.919, 19.185], [6.413, 8.01, 23.002], [9.121, 4.751, 17.265], [7.309, 3.024, 14.666], [0.293, 1.139, 19.35], [4.593, 4.087, 15.141], [9.782, 6.48, 17.1], [5.3, 6.391, 17.528], [7.367, 5.056, 16.441], [2.116, 2.945, 15.021], [9.39, 8.393, 17.441], [7.825, 4.581, 18.842], [3.901, 2.736, 16.429], [5.467, 2.808, 17.401], [6.381, 4.704, 14.927], [8.609, 8.986, 16.045], [10.259, 9.741, 21.196], [5.246, 7.775, 16.457], [3.536, 8.328, 16.181], [7.641, 9.749, 20.868], [7.411, 5.182, 13.476], [1.353, 1.682, 14.062], [8.886, 3.703, 13.762], [10.081, 3.179, 17.5], [1.277, 6.292, 19.923], [2.596, 1.495, 12.592], [5.879, 7.011, 15.009], [7.566, 1.062, 18.981], [5.248, 4.503, 19.407], [6.05, 9.204, 17.146], [10.066, 2.148, 13.648]]}, "structure_after_r2SCAN": {"cell_angstrom": [10.5, 10.5, 30.0], "elements": "O O O O O Si Si O O O O O O O Si O O Si O O O Si Si Si Si O O Si O O O Si O Si O O O O O O O Si O O O Si O Si O O Si Si O O Si O Si O O Si Si O O O Si O Si O O Si O Si O O O O Hf Hf O Hf Hf O O O O O O O O Hf O O Hf Hf O Hf O Hf Hf O O O Hf O Hf Hf O Hf O Hf O O O O Hf O Hf Hf O Hf O Hf O Hf O O O O O O O O O O O O O O O Hf Hf Hf O O Nb O O O O O O O Nb O Nb O Nb O O Mo O O O Nb Nb O Mo O O O O O O", "tags": "00010000110000011110000101110100111110010010011010111110110100111001111021121221221111122221212221111121122211212212122211121112221211222121211211111111111111111111111111111", "positions_angstrom": [[8.595, 2.858, 5.168], [7.49, 2.323, 7.479], [4.572, 2.184, 7.763], [4.487, 6.352, 11.962], [8.938, 7.068, 8.42], [7.246, 3.088, 6.07], [4.482, 1.883, 6.174], [7.182, 4.684, 6.352], [7.77, 2.931, 11.732], [4.986, 0.09, 9.221], [0.291, 10.341, 7.833], [3.583, 8.041, 5.716], [9.866, 8.601, 6.127], [5.073, 6.066, 6.281], [10.054, 2.414, 5.77], [9.758, 4.349, 11.971], [1.902, 5.614, 11.991], [4.876, 1.696, 9.236], [3.728, 2.17, 10.275], [5.875, 2.416, 5.49], [7.478, 7.368, 6.318], [3.532, 6.531, 6.32], [8.811, 2.454, 8.4], [4.592, 7.95, 11.748], [6.568, 6.095, 6.855], [8.885, 3.687, 9.415], [1.854, 7.782, 10.588], [3.903, 2.288, 11.886], [2.935, 6.519, 7.841], [3.414, 4.993, 9.925], [10.207, 0.818, 5.433], [3.209, 9.513, 6.304], [3.813, 3.848, 12.29], [9.961, 8.715, 11.636], [0.777, 9.43, 12.311], [2.647, 10.136, 10.368], [9.004, 1.141, 9.314], [2.65, 5.409, 5.507], [6.499, 6.269, 8.476], [6.275, 2.228, 9.848], [4.184, 0.282, 5.929], [2.167, 3.931, 6.048], [0.933, 5.651, 9.52], [8.343, 9.506, 7.945], [10.048, 2.59, 7.381], [7.69, 6.764, 9.479], [5.396, 1.783, 12.295], [9.527, 10.202, 8.842], [7.846, 5.61, 10.605], [0.786, 3.398, 5.344], [3.416, 5.206, 11.544], [2.145, 9.1, 11.501], [9.896, 9.361, 10.152], [4.469, 8.265, 10.141], [0.992, 6.448, 10.934], [2.064, 4.099, 7.682], [3.788, 9.526, 9.364], [3.358, 8.716, 12.504], [1.741, 9.798, 5.709], [8.556, 4.184, 10.909], [8.673, 8.107, 7.151], [3.147, 9.31, 7.906], [10.136, 7.092, 11.525], [5.94, 8.583, 12.366], [7.245, 9.108, 11.581], [3.262, 2.797, 5.643], [2.335, 5.307, 8.753], [7.355, 8.153, 10.26], [7.196, 0.208, 11.308], [6.71, 1.744, 11.338], [8.604, 8.947, 12.452], [0.245, 10.005, 6.243], [4.228, 2.583, 24.822], [0.335, 7.507, 19.476], [8.087, 6.105, 20.946], [1.787, 2.582, 24.883], [9.325, 0.791, 20.538], [2.936, 4.332, 24.457], [9.436, 7.831, 22.868], [6.696, 9.636, 19.359], [0.348, 6.081, 23.358], [9.477, 9.587, 24.818], [4.131, 0.787, 15.987], [5.552, 7.895, 19.482], [2.712, 6.101, 21.393], [5.311, 9.608, 21.215], [2.698, 7.47, 19.298], [9.476, 2.586, 24.821], [7.035, 2.584, 24.876], [2.935, 0.831, 24.456], [6.716, 0.834, 23.057], [2.855, 2.709, 17.712], [8.182, 4.333, 24.45], [2.782, 9.881, 16.638], [1.786, 9.58, 24.881], [0.349, 2.583, 23.352], [9.439, 0.84, 22.865], [1.334, 2.856, 19.074], [1.282, 9.532, 19.421], [9.891, 4.404, 15.24], [10.627, 2.768, 21.075], [5.323, 2.512, 21.183], [2.935, 7.83, 24.458], [1.57, 0.093, 15.194], [9.197, 7.944, 20.708], [5.598, 6.084, 23.348], [6.712, 4.334, 23.059], [8.183, 7.833, 24.45], [5.395, 0.733, 19.305], [4.084, 4.201, 20.778], [4.188, 0.834, 22.871], [9.632, 9.522, 19.01], [7.036, 6.084, 24.874], [4.229, 9.586, 24.828], [6.625, 6.099, 19.519], [4.187, 7.838, 22.871], [4.068, 7.919, 20.825], [8.185, 0.834, 24.448], [1.464, 0.833, 23.067], [0.351, 9.581, 23.352], [10.671, 6.02, 21.296], [9.244, 4.306, 20.754], [2.889, 2.467, 20.495], [5.598, 2.583, 23.349], [8.057, 7.631, 18.872], [5.262, 6.086, 21.183], [8.099, 2.62, 20.798], [1.462, 4.334, 23.071], [1.788, 6.081, 24.889], [4.231, 6.084, 24.825], [2.76, 9.563, 20.941], [7.036, 9.584, 24.876], [2.939, -0.088, 18.539], [1.074, 8.959, 17.372], [9.433, 4.34, 22.866], [4.184, 4.338, 22.868], [9.477, 6.083, 24.83], [2.636, 4.72, 19.319], [1.464, 7.828, 23.069], [3.942, 0.726, 20.705], [5.597, 9.584, 23.353], [6.565, 2.45, 19.371], [10.727, 4.74, 19.252], [6.714, 7.835, 23.059], [9.445, 4.601, 17.315], [7.616, 2.968, 14.676], [0.602, 0.983, 19.405], [4.912, 3.928, 15.18], [10.108, 6.322, 17.178], [5.558, 6.256, 17.594], [7.677, 4.933, 16.506], [2.399, 2.839, 15.092], [9.701, 8.235, 17.503], [8.164, 4.434, 18.888], [4.213, 2.575, 16.453], [5.768, 2.625, 17.449], [6.671, 4.64, 14.988], [8.916, 8.822, 16.111], [10.579, 9.57, 21.249], [5.496, 7.62, 16.505], [3.798, 8.191, 16.212], [7.968, 9.56, 20.929], [7.689, 5.157, 13.537], [1.582, 1.601, 14.14], [9.149, 3.682, 13.763], [10.406, 3.026, 17.522], [1.589, 6.122, 19.98], [2.757, 1.427, 12.628], [6.141, 6.846, 15.062], [7.881, 0.874, 19.043], [5.576, 4.322, 19.464], [6.341, 9.007, 17.209], [10.344, 2.142, 13.644]]}, "run_times": ["melt and quench of 2 cells with the learned potential PET-MAD, 64 runs (173 atoms): 2,499 to 8,274 s each on 4 vCPUs (AMD EPYC, Intel Xeon).", "r²SCAN relaxation, 127 runs (173 atoms): 129 to 1,338 s each on 16 vCPUs (AMD EPYC, Intel Xeon).", "HSE06 single point, 4 runs (173 atoms): 445 to 1,099 s each on 16 vCPUs (AMD EPYC, Intel Xeon)."]}